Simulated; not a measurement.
{"title": "Infrared bands before and after a step. Co-reactant's ligand exchange, on α-cristobalite SiO₂(101) with 4.9 single silanols per nm²: first MoCl₅ binds at O–H and loses Cl as HCl; then H₂O replaces the grafted group's Cl with OH, releasing HCl; and in this step H₂O replaces the grafted group's Cl with OH, releasing HCl", "sort": "co-reactant's ligand exchange", "process": "Steps of this sort occur in a co-reactant's half-cycle of atomic layer deposition. These molecules and this surface are one of many combinations that were calculated for comparison, and need not be a working process.", "equation": "O–MoCl₃(OH)* + H₂O → O–MoCl₂(OH)₂* + HCl", "notation": "A star marks what is bound to the surface. The atoms before a grafted atom count the surface's hydrogens that its ligands have taken, and it may be bonded to more.", "surface": "α-cristobalite SiO₂(101) with 4.9 single silanols per nm², carrying the product of O–H* + MoCl₅ → O–MoCl₄* + HCl, and then of O–MoCl₄* + H₂O → O–MoCl₃(OH)* + HCl. Its Mo atom is bonded to one O of the face's own", "molecules": ["MoCl₅, molybdenum pentachloride", "H₂O, water", "HCl, hydrogen chloride"], "series": [{"series": "on α-cristobalite SiO₂(101) with 4.9 single silanols per nm²: first MCl₅ binds at O–H and loses Cl as HCl; then H₂O replaces the grafted group's Cl with OH, releasing HCl; and in this step H₂O replaces the grafted group's Cl with OH, releasing HCl", "what_changes": "the central atom M", "here": "Mo"}, {"series": "on α-cristobalite SiO₂(101) with 4.9 single silanols per nm²: H₂O replaces one Cl of grafted MoCl₅ after another", "what_changes": "the number of ligands already replaced", "here": 1}], "method": {"structures": "The slab was cut from the bulk crystal, with two sheets of tetrahedra. Its lowest layers are held at the bulk's places, and their cut bonds are capped with H. Its top was annealed with the learned potential PET-MAD-S 1.6, and r²SCAN+rVV10 then chose among several forms. The cell has r²SCAN+rVV10's own lattice constants. A learned potential (or in a few steps a rule) proposed the step's product, and r²SCAN+rVV10 in our DFT code relaxed it and the surface before the step. Lower forms may exist. The periodic cell is 12.86 by 12.86 Å at 99°, with about 10 Å of vacuum along z. For this record each method relaxed all but the 40 held atoms again, in that same cell, by our quasi-Newton optimiser on VASP's forces, to 0.015 eV/Å unless a doubt says otherwise.", "dft": "Plane-wave PAW DFT in VASP 6.6.1, with a cutoff of 520 eV, the Γ point alone, Gaussian smearing of 0.01 eV, a dipole correction, and no spin unless a note says so. A value is r²SCAN+rVV10's unless it names another method.", "vibrations": "Each method's force constants are from central differences of its forces, at ±0.03 Å, or ±0.015 Å for an H on C, N, O, F or another H. Only the atoms whose positions are listed move: the added and the reacting groups, some other groups whose bond to H the step stretches, shortens or turns, and some of the atoms that hold them. The others are held in place, and atoms that a translation of the slab relates share their constants.", "bands": "A band gathers nearby modes with one assignment, and gives their summed intensity and their mean wavenumber, weighted by the intensities of r²SCAN+rVV10's modes. Another method's modes, and those with every moving H replaced by D, are matched by overlap, and left out where that is poor. Modes under 300 cm⁻¹ aren't given, nor the slab's own, nor most that are dark because like groups move out of phase. A band's coupling is the kinetic energy that the held neighbours would have as free masses, as a share of its own. It's stated from 4%, where the band is less sure, and the band is left out from 8%, or from 30% for a ligand's own motion. Some that are given still lie among the slab's own phonons, and would mix with them.", "assignments": "Our code makes the assignments, by each bond's share of the potential energy and the bends' kinetic energies. Shares are rough for bends, and for bonds in a ring or a bridge, so a name with a share under half is unsure too. “On” lists a group's bonded neighbours, and a dash says nothing of a bond's order. Symmetric and antisymmetric compare a bridge's bonds to like atoms, and otherwise the like bonds of the atom that is named first. A skeletal bend changes the directions of the named atom's bonds to heavy atoms. Its share is scaled down above 1100 cm⁻¹, where such motion is mostly recoil. A group is called hydrogen-bonded if its H points towards a C, N, O or F within 2.2 Å, and weakly so within 2.6 Å. Those limits are 2.3 and 2.9 Å for a heavier chalcogen or halogen, and 1.8 and 2.05 Å for a hydride. A force constant is the Cartesian one between the bond's two atoms, along the bond, and not a valence one.", "intensities": "An intensity is the usual double-harmonic one, per mole of cells, for only the named directions of the field. The normal one is from the slope of the whole cell's dipole, so it includes the slab's screening, and is that for a field in the vacuum. That slope is found from the forces in fields of ±0.1 V/Å in PBEsol, and otherwise from the displacements. No in-plane one is given for a structure with spin, a gap under 0.5 eV or Born charges that failed our checks, where a band that looks weak may be strong for a field along the surface.", "anharmonicity": "“With anharmonicity” is an estimate for stretches of H, which takes each bond as a Morse oscillator whose exponent is from DFT's forces at ±0.06 Å, with one exponent for all of a carbon's H. It's rough for hydrogen-bonded groups."}, "known_errors": ["Against 27 measured bands of groups on oxides and nitrides, mostly as powders or films, r²SCAN+rVV10's wavenumbers (with anharmonicity for stretches of H, and otherwise harmonic) are a median 1.5% off, or 27 cm⁻¹, with 11 too high. 25 are within 6%, and the worst is 9% off. Of 24 differences of 20 cm⁻¹ or more between like bands, 19 have the right sign, and their median error is 60%. 2 more measured bands couldn't be matched with a calculated one. 1 hadn't finished, and couldn't turn the verdict. That missed our marks, which were a median of 2.5%, nine in ten within 6%, four signs in five, and differences to 50%.", "Intensities weren't checked on surfaces. In 21 measured bands of 8 small gases, r²SCAN+rVV10's are a median 18% off, and lie between 0.7 and 1.6 times the measured ones, which are themselves unsure by 10 to 20%.", "The former's intensities of over 10 km/mol changed by a median of under 1% (at most 87%).", "The former's intensities of over 10 km/mol changed by a median 3% (at most 25%).", "Wavenumbers are unscaled, and are for this one structure at rest, with its periodic images moving in phase. Overtones, Fermi resonances, line widths, temperature, other conformers and sites, and coupling to groups that are held are all left out."], "before_the_step": {"moving_atoms": "MoSi₂H₂O₃Cl₃", "modes_given": "9 of 33", "bands": [{"assignment": "O–H stretch of hydrogen-bonded OH on Si", "at": "O100", "modes": 1, "harmonic_per_cm": {"r²SCAN+rVV10": 3649, "rev-vdW-DF2": 3491, "PBEsol": 3387}, "with_anharmonicity_per_cm": 3438, "harmonic_with_D_per_cm": 2658, "bond_Å": {"r²SCAN+rVV10": 0.969, "rev-vdW-DF2": 0.982, "PBEsol": 0.988}, "force_constant_eV_per_Å2": 45.8, "hydrogen_bond": "1.99 Å from H to O"}, {"assignment": "O–H stretch of hydrogen-bonded OH on Mo", "at": "O115", "modes": 1, "harmonic_per_cm": {"r²SCAN+rVV10": 3057, "rev-vdW-DF2": 2956, "PBEsol": 2582}, "with_anharmonicity_per_cm": 2755, "harmonic_with_D_per_cm": 2229, "bond_Å": {"r²SCAN+rVV10": 1.001, "rev-vdW-DF2": 1.013, "PBEsol": 1.037}, "force_constant_eV_per_Å2": 32.3, "hydrogen_bond": "1.63 Å from H to O"}, {"assignment": "bend of OH on Mo", "at": "O115", "modes": 1, "harmonic_per_cm": {"r²SCAN+rVV10": 1124, "rev-vdW-DF2": 1109, "PBEsol": 1187}, "harmonic_with_D_per_cm": 814}, {"assignment": "bend of OH on Si", "at": "O100", "share_percent": 40, "mixed_with": "Si–O stretch of OH on Si (35%); motion of the slab's own bonds (19%)", "modes": 1, "harmonic_per_cm": {"r²SCAN+rVV10": 986, "rev-vdW-DF2": 970, "PBEsol": 988}}, {"assignment": "Si–O stretch of O on Mo and Si", "at": "O98", "share_percent": 48, "mixed_with": "Mo–O stretch of O on Mo and Si (46%)", "modes": 1, "harmonic_per_cm": {"r²SCAN+rVV10": 974, "rev-vdW-DF2": 943, "PBEsol": 955}, "harmonic_with_D_per_cm": 975, "bond_Å": {"r²SCAN+rVV10": 1.665, "rev-vdW-DF2": 1.678, "PBEsol": 1.673}, "force_constant_eV_per_Å2": 14.8}, {"assignment": "Si–O stretch of OH on Si", "at": "O100", "share_percent": 57, "mixed_with": "bend of OH on Si (22%); motion of the slab's own bonds (17%)", "modes": 1, "harmonic_per_cm": {"r²SCAN+rVV10": 915, "rev-vdW-DF2": 889, "PBEsol": 910}, "bond_Å": {"r²SCAN+rVV10": 1.623, "rev-vdW-DF2": 1.636, "PBEsol": 1.63}, "force_constant_eV_per_Å2": 27.2}, {"assignment": "torsion of OH on Mo", "at": "O115", "coupling_percent": 6, "modes": 1, "harmonic_per_cm": {"r²SCAN+rVV10": 784, "rev-vdW-DF2": 770, "PBEsol": 875}, "harmonic_with_D_per_cm": 572}, {"assignment": "Mo–O stretch of OH on Mo", "at": "O115", "coupling_percent": 5, "modes": 1, "harmonic_per_cm": {"r²SCAN+rVV10": 728, "rev-vdW-DF2": 703, "PBEsol": 733}, "harmonic_with_D_per_cm": 713, "bond_Å": {"r²SCAN+rVV10": 1.857, "rev-vdW-DF2": 1.871, "PBEsol": 1.85}, "force_constant_eV_per_Å2": 21.1}, {"assignment": "Mo–Cl stretch of Cl on Mo", "at": "Cl114", "coupling_percent": 10, "modes": 1, "harmonic_per_cm": {"r²SCAN+rVV10": 411, "rev-vdW-DF2": 401, "PBEsol": 415}, "harmonic_with_D_per_cm": 414, "bond_Å": {"r²SCAN+rVV10": 2.264, "rev-vdW-DF2": 2.273, "PBEsol": 2.255}, "force_constant_eV_per_Å2": 14.1}], "strongest_left_out_for_their_coupling": ["Si–O stretch of O on Mo and Si", "skeletal bend at Mo on three Cl and two O", "antisymmetric Mo–Cl stretch of Cl on Mo"], "agreement": "rev-vdW-DF2's wavenumbers lie a mean 2.7% below r²SCAN+rVV10's, and it agrees on the order of 8 of 8 pairs of bands 20 to 200 cm⁻¹ apart. PBEsol's wavenumbers lie a mean 0.7% below r²SCAN+rVV10's, and it agrees on the order of 8 of 8 pairs of bands 20 to 200 cm⁻¹ apart.", "positions_Å": "Si74 1.21 10.50 11.11; Si76 -2.45 13.73 11.12; O98 1.26 10.96 12.71; O100 -2.31 14.40 12.60; Mo111 0.65 11.63 14.27; Cl112 2.67 12.91 14.63; Cl113 -1.36 10.57 14.25; Cl114 1.17 10.62 16.22; O115 -0.28 13.24 14.26; H116 -1.91 13.86 13.30; H117 0.25 14.03 13.93"}, "after_the_step": {"moving_atoms": "MoSi₂H₃O₄Cl₂", "modes_given": "13 of 36", "bands": [{"assignment": "O–H stretch of OH on Mo", "at": "O118", "modes": 1, "harmonic_per_cm": {"r²SCAN+rVV10": 3701, "rev-vdW-DF2": 3565, "PBEsol": 3584}, "with_anharmonicity_per_cm": 3509, "harmonic_with_D_per_cm": 2694, "normal_intensity_km_per_mol": {"r²SCAN+rVV10": 1.0, "rev-vdW-DF2": 1.1, "PBEsol": 4.8}, "bond_Å": {"r²SCAN+rVV10": 0.969, "rev-vdW-DF2": 0.98, "PBEsol": 0.98}, "force_constant_eV_per_Å2": 46.8}, {"assignment": "O–H stretch of hydrogen-bonded OH on Si", "at": "O100", "modes": 1, "harmonic_per_cm": {"r²SCAN+rVV10": 3567, "rev-vdW-DF2": 3418, "PBEsol": 3315}, "with_anharmonicity_per_cm": 3343, "harmonic_with_D_per_cm": 2599, "bond_Å": {"r²SCAN+rVV10": 0.973, "rev-vdW-DF2": 0.985, "PBEsol": 0.992}, "force_constant_eV_per_Å2": 43.8, "hydrogen_bond": "1.88 Å from H to O"}, {"assignment": "O–H stretch of hydrogen-bonded OH on Mo", "at": "O115", "modes": 1, "harmonic_per_cm": {"r²SCAN+rVV10": 3157, "rev-vdW-DF2": 3010, "PBEsol": 2653}, "with_anharmonicity_per_cm": 2878, "harmonic_with_D_per_cm": 2301, "bond_Å": {"r²SCAN+rVV10": 0.996, "rev-vdW-DF2": 1.01, "PBEsol": 1.033}, "force_constant_eV_per_Å2": 34.3, "hydrogen_bond": "1.66 Å from H to O"}, {"assignment": "bend of OH on Mo", "at": "O115", "modes": 1, "harmonic_per_cm": {"r²SCAN+rVV10": 1131, "rev-vdW-DF2": 1113, "PBEsol": 1194}, "harmonic_with_D_per_cm": 827, "normal_intensity_km_per_mol": {"r²SCAN+rVV10": 0.0, "rev-vdW-DF2": 0.1, "PBEsol": 1.6}}, {"assignment": "bend of OH on Si", "at": "O100", "share_percent": 62, "mixed_with": "Si–O stretch of OH on Si (20%)", "modes": 1, "harmonic_per_cm": {"r²SCAN+rVV10": 1010, "rev-vdW-DF2": 993, "PBEsol": 1013}}, {"assignment": "Si–O stretch of O on Mo and Si", "at": "O98", "share_percent": 54, "mixed_with": "Mo–O stretch of O on Mo and Si (43%)", "modes": 1, "harmonic_per_cm": {"r²SCAN+rVV10": 988, "rev-vdW-DF2": 957, "PBEsol": 972}, "harmonic_with_D_per_cm": 988, "bond_Å": {"r²SCAN+rVV10": 1.655, "rev-vdW-DF2": 1.667, "PBEsol": 1.663}, "force_constant_eV_per_Å2": 16.9}, {"assignment": "Si–O stretch of OH on Si", "at": "O100", "share_percent": 71, "mixed_with": "motion of the slab's own bonds (15%)", "modes": 1, "harmonic_per_cm": {"r²SCAN+rVV10": 930, "rev-vdW-DF2": 900, "PBEsol": 920}, "harmonic_with_D_per_cm": 941, "bond_Å": {"r²SCAN+rVV10": 1.621, "rev-vdW-DF2": 1.635, "PBEsol": 1.629}, "force_constant_eV_per_Å2": 27.4}, {"assignment": "torsion of OH on Mo", "at": "O115", "share_percent": 62, "mixed_with": "bend of OH on Mo (22%)", "coupling_percent": 5, "modes": 1, "harmonic_per_cm": {"r²SCAN+rVV10": 780, "rev-vdW-DF2": 766, "PBEsol": 879}, "harmonic_with_D_per_cm": 568}, {"assignment": "bend of OH on Mo", "at": "O118", "share_percent": 72, "mixed_with": "torsion of OH on Mo (19%)", "modes": 1, "harmonic_per_cm": {"r²SCAN+rVV10": 751, "rev-vdW-DF2": 724}, "harmonic_with_D_per_cm": 556, "normal_intensity_km_per_mol": {"r²SCAN+rVV10": 0.4, "rev-vdW-DF2": 0.1}}, {"assignment": "symmetric Mo–O stretch of OH on Mo", "at": "O115", "share_percent": 48, "mixed_with": "motion of the slab's own bonds (38%)", "coupling_percent": 30, "modes": 1, "harmonic_per_cm": {"r²SCAN+rVV10": 729, "rev-vdW-DF2": 705}, "harmonic_with_D_per_cm": 713, "normal_intensity_km_per_mol": {"r²SCAN+rVV10": 1.9, "rev-vdW-DF2": 0.8}, "bond_Å": {"r²SCAN+rVV10": 1.868, "rev-vdW-DF2": 1.878, "PBEsol": 1.859}, "force_constant_eV_per_Å2": 21.3}, {"assignment": "Mo–O stretch of OH on Mo", "at": "O118", "share_percent": 69, "mixed_with": "motion of the slab's own bonds (23%)", "coupling_percent": 17, "modes": 1, "harmonic_per_cm": {"r²SCAN+rVV10": 682, "rev-vdW-DF2": 661, "PBEsol": 682}, "harmonic_with_D_per_cm": 674, "bond_Å": {"r²SCAN+rVV10": 1.881, "rev-vdW-DF2": 1.89, "PBEsol": 1.875}, "force_constant_eV_per_Å2": 20.5}, {"assignment": "torsion of OH on Mo", "at": "O118", "modes": 1, "harmonic_per_cm": {"r²SCAN+rVV10": 495, "rev-vdW-DF2": 466, "PBEsol": 463}, "harmonic_with_D_per_cm": 377}, {"assignment": "Mo–Cl stretch of Cl on Mo", "at": "Cl114", "modes": 1, "harmonic_per_cm": {"r²SCAN+rVV10": 408, "rev-vdW-DF2": 397, "PBEsol": 407}, "harmonic_with_D_per_cm": 412, "bond_Å": {"r²SCAN+rVV10": 2.272, "rev-vdW-DF2": 2.278, "PBEsol": 2.264}, "force_constant_eV_per_Å2": 14.0}], "strongest_left_out_for_their_coupling": ["Mo–O stretch of O on Mo and Si", "skeletal bend at Mo on two Cl and three O"], "agreement": "rev-vdW-DF2's wavenumbers lie a mean 3.3% below r²SCAN+rVV10's, and it agrees on the order of 16 of 16 pairs of bands 20 to 200 cm⁻¹ apart. PBEsol's wavenumbers lie a mean 1.5% below r²SCAN+rVV10's, and it agrees on the order of 10 of 10 pairs of bands 20 to 200 cm⁻¹ apart."}, "difference_spectrum": {"about": "r²SCAN+rVV10's harmonic spectrum of the moving groups alone, after the step less before, for a field along the normal, with Gaussian lines 20 cm⁻¹ wide at half height. These are its largest peaks above 1070 cm⁻¹ that come from the bands given, each as the km/mol of one line of the same height. A band that only shifts makes a loss beside a gain, though one of the two can be too low or too weak to be listed. Gases aren't included. Nor are any groups that were held, whose intensities can change by as much or more, as an adsorbate screens or turns them.", "peaks": [{"per_cm": 3649, "mostly": "O–H stretch of hydrogen-bonded OH on Si"}, {"per_cm": 3567, "mostly": "O–H stretch of hydrogen-bonded OH on Si"}, {"per_cm": 3157, "mostly": "O–H stretch of hydrogen-bonded OH on Mo"}, {"per_cm": 3057, "mostly": "O–H stretch of hydrogen-bonded OH on Mo"}], "held_groups": "By PBEsol's forces in fields of ±0.1 V/Å, and with each bond as a local mode, the held bonds' stretches' summed normal intensity goes from 253 to 264 km/mol for 6 O–H."}, "notes": ["The runs before the step had spin. They started from the moments of our DFT code's search for the lowest electronic state, and r²SCAN+rVV10's held the total moment at 1 μB. No other state was tried in VASP.", "The runs after the step had spin. They started from the moments of our DFT code's search for the lowest electronic state, and r²SCAN+rVV10's held the total moment at 1 μB. No other state was tried in VASP.", "Each run's warm-up is at the atoms' fixed density, where VASP warns that the stress and forces aren't correct. Those forces aren't used."], "run_times": ["r²SCAN+rVV10 relaxation in VASP, after a rough warm-up in PBEsol, 2 runs (117 to 118 atoms): 1,720 to 5,518 s each on 32 vCPUs (AMD EPYC).", "r²SCAN+rVV10 force constants and dipole derivatives by finite differences in VASP, after a rough warm-up in PBEsol, 9 runs (117 to 118 atoms): 3,411 to 20,426 s each on 32 vCPUs (AMD EPYC, Intel Xeon).", "rev-vdW-DF2 relaxation in VASP, after a rough warm-up in PBEsol, 2 runs (117 to 118 atoms): 3,880 to 4,187 s each on 16 vCPUs (AMD EPYC).", "rev-vdW-DF2 force constants and dipole derivatives by finite differences in VASP, after a rough warm-up in PBEsol, 7 runs (117 to 118 atoms): 2,167 to 14,467 s each on 16 vCPUs (AMD EPYC).", "PBEsol relaxation in VASP, after a rough warm-up in PBEsol, 2 runs (117 to 118 atoms): 1,856 to 1,889 s each on 16 vCPUs (AMD EPYC).", "PBEsol force constants and dipole derivatives by finite differences in VASP, after a rough warm-up in PBEsol, 7 runs (117 to 118 atoms): 952 to 10,249 s each on 16 vCPUs (AMD EPYC, Intel Xeon).", "PBEsol forces in two fields along the normal in VASP, after a rough warm-up in PBEsol, 2 runs (117 to 118 atoms): 1,163 to 1,266 s each on 16 vCPUs (AMD EPYC, Intel Xeon)."]}